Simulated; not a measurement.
{"formula": "BaAu2O4", "space_group": "I4_1/a", "property": "point defect", "of": {"defect": "Au on Ba's site"}, "method": {"name": "HSE06 supercell at one k-point, with the atoms held where r²SCAN left them after a search in PBEsol, and corrected for its size", "program": "VASP 6.6.1, with our DFT code for the band gap and the permittivities, and pydefect 0.10.1 for the correction", "known_error": "This sort of defect wasn't checked systematically, but donors' levels deeper than 0.1 eV were 0.3 eV from measured ones on average, and anion vacancies' 0.5 eV."}, "notes": ["Charges from +3 to −1 were calculated, in a supercell of 70 atoms whose images lie 10.3 Å apart. There, at one mean-value k-point, away from Γ, VASP relaxed 17 defect structures with PBEsol, and then, with r²SCAN, the best at each charge that the defect held. A relaxation stops, often at its first step in the second functional, once it is predicted to gain under 4 meV more in the first or 8 meV in the second, and that gain is counted. One that runs out of steps may have up to 50 meV left. The size correction (after Kumagai and Oba) uses a static permittivity of 9.5 to 11.4 by axis.", "Where Au has a partly filled d or f shell, its levels are less sure, since its structures and spins come from semilocal functionals, and a hybrid too can misplace such a shell.", "Each charge's spin was chosen at a k-point that splits degenerate levels, and in PBEsol unless another came close there, so a higher one may be the true one. Only the nearest neighbours are listed, so longer bonds may be left out.", "The remaining notes are on the crystal's structure and ground state.", "In our tests on compounds of Rh, Ir, Pd, Pt or Au with oxygen or a halogen, the gap in r²SCAN was typically 30 to 50% narrower than HSE06's, which may itself be too wide."], "caution": "Some of these results are doubtful; see the notes after them.", "values": {"host_band_gap_eV": 3.1, "stable_charges": [1, 0, -1], "transition_levels": [{"charges": "+1/0", "above_valence_band_eV": 0.17, "below_conduction_band_eV": 2.92}, {"charges": "0/-1", "above_valence_band_eV": 1.27, "below_conduction_band_eV": 1.83}]}, "structure": {"origin_choice": 2, "cell": {"a": 6.472, "c": 10.27}, "sites": [["Ba", "4a", 0, 0.25, 0.125], ["Au", "8d", 0, 0, 0.5], ["O", "16f", 0.1491, 0.0153, 0.3291]], "relaxed_in": "r²SCAN", "starting_structure": "a measured one from the Crystallography Open Database"}, "ground_state": {"method": "r²SCAN", "program": "our DFT code", "energy_above_hull_meV_per_atom": 0, "magnetic_order": "none"}, "notes_on_the_results": {"notes": ["VASP then ran HSE06 on three of the defect's structures and on the perfect cell, with the atoms held. Those are the states that were stable in r²SCAN or might become so, with any other spin that lay lowest in PBEsol but that neither of the two could hold, and the hybrid hasn't tested any other charge. The valence-band top is the perfect cell's highest level, moved by r²SCAN's step from its k-point to the true top, and the gap of 3.1 eV is HSE06's by our DFT code. These values leave out spin–orbit coupling, which narrows the ground state's gap by 0.09 eV.", "As the Fermi level rises through the gap, the defect's charge goes from +1 to 0, then −1. (+1/0) lies 0.17 eV above the valence-band top and 2.92 eV below the conduction-band bottom. (0/−1) lies 1.27 eV above the valence-band top and 1.83 eV below the conduction-band bottom.", "Counting from the valence-band top, the study from r²SCAN's energies, in the same gap, has (+1/0) at 0.86 eV; (0/−1) at 1.56 eV. Not all of that study's levels are settled.", "At a charge of +1, it has 8 O at 2.42 to 2.76 Å, where Ba had 8 O at 2.77 Å. At a charge of 0, with one unpaired electron and 51% of the atoms' spin on one Au, it has 8 O at 2.45 to 2.77 Å, where Ba had 8 O at 2.77 Å. At a charge of −1, it has 7 O at 2.47 to 2.89 Å, where Ba had 8 O at 2.77 Å (of which 1 O is now 3.07 Å away), and lies 0.3 Å off the site.", "HSE06 often makes so wide a gap too narrow, by a few tenths of an eV or, in the widest, by over 2 eV, so levels may lie further from one edge or both than is given, and one just inside the true gap may be missed."]}, "run_times": {"this_property": ["Our DFT code, r²SCAN single point (14 atoms, 4×4×4 k-mesh): 10 s on 4 vCPUs (AMD EPYC).", "Our DFT code, HSE06 single point with band energies (14 atoms, 4×4×4 k-mesh, bands at 2 k-points): 59 s on 16 vCPUs (AMD EPYC).", "Our DFT code, r²SCAN single point with band energies (14 atoms, 5×5×5 k-mesh, bands at 4 k-points): 13 s on 4 vCPUs (AMD EPYC).", "Our DFT code, r²SCAN DFPT Γ-point phonons, permittivity and Born charges with their ground state (14 atoms, 75 k-points, further k-points of its own for the field's response): 1.7 min on 4 vCPUs (Intel Xeon Platinum 8375C).", "pydefect, finite-size charge corrections, 18 runs: 2 to 4 s each on 4 vCPUs (AMD EPYC), summing to 46 s.", "Its runs, timed or not, include those on the perfect crystal, and the semilocal search for the defect's structures."]}}